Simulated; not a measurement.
{"material": "amorphous SiO₂/largely crystalline HfO₂ with an oxide layer of 75% Ac and 25% Sr", "family": "dipole layers between amorphous silica and largely crystalline hafnia", "design": {"dopant": "Ac", "codopant": "Sr", "share": 25}, "added_cations_1e14_per_cm2": {"Ac": 5.44, "Sr": 1.81}, "method": "Learned potentials made this structure. NEP89 quenched the two films, and PET-MAD relaxed them, and then, with every mass set to 25 u, melted the middle of the stack at 5000 K, held it at 3200 K for 4.5 ps, cooled it to 1400 K in 9 ps and then to 100 K, and relaxed it. r²SCAN at 500 eV (PAW, Γ point, dipole correction) then relaxed it for up to 12 steps, towards 0.12 eV/Å. Atoms tagged 0 stayed where the potentials put them, and those tagged 2 moved as one body. The undoped stacks' and crystalline oxides' values were calculated beforehand in the DFT code, with the same PAW files. A threshold shift is the vacuum step of a blank, which is the same stack with a layer of HfO₂, less this stack's.", "check_against_measurements": "This method missed its check: for six elements, differences between mean shifts were 0.32 V off, where 0.25 was allowed and predicting no change gives 0.44. That supports a large change's direction, and not its size. The other quantities are unchecked. No measured shift was compared for Ac. Measured with Sr alone, in other stacks: the most negative of five caps of unknown dose (Kirsch et al., Applied Physics Letters, 2008), whose shifts were 0.25 to 0.6 V in size (Sivasubramani et al., VLSI Symposium 2007).", "limits": "There is no silicon channel, gate metal or fixed charge, and the layer was put at the interface by hand. The potentials have no explicit long-range electrostatics. PET-MAD's energies favour large dipoles more than r²SCAN's do, so it probably exaggerates differences between layers. The slab's free faces can set its gap. The melt's height is fixed by an assumed volume for each oxide, which the added thickness mostly repeats.", "note": "This is one small glass. Its step scatters from glass to glass by 0.6 to 1.2 V, depending on the layer, so only the mean of many is a prediction. A state's shares are as the DFT code divides it among the atoms, and another division would give other shares.", "zero_of_the_shifts": "The blank only adds HfO₂ to HfO₂, which should shift nothing, yet its vacuum step lies 0.26 ± 0.05 V from that of the stack with no layer, for an unknown cause. So the zero of these shifts is unsure by about that much, and those from the blank were mostly more negative than the measured ones.", "threshold_shift_of_all_cells_V": {"mean": -0.721, "standard_error": 0.079, "cells": 128, "mean_from_the_stack_with_no_layer": -0.456}, "r2SCAN": {"vacuum_step_hafnia_less_silica_eV": -0.406, "slab_gap_eV": 4.392, "highest_filled_state_shares": {"O": 0.94, "Si": 0.0, "Hf": 0.04, "Ac": 0.01, "Sr": 0.0}, "lowest_empty_state_shares": {"O": 0.69, "Si": 0.15, "Hf": 0.06, "Ac": 0.08, "Sr": 0.01}, "threshold_shift_V": -1.518, "largest_force_left_eV_per_angstrom": 0.104, "dopants": {"Ac": {"effective_coordination_number": 6.56, "oxygen_bond_angstrom": 2.573, "share_of_its_oxygens_on_Si": 0.5, "share_of_its_oxygens_on_Hf": 0.63}, "Sr": {"effective_coordination_number": 6.2, "oxygen_bond_angstrom": 2.56, "share_of_its_oxygens_on_Si": 0.36, "share_of_its_oxygens_on_Hf": 0.91}}, "Si_O_Si_bridges": 41, "oxygens_on_one_Si": 14, "O_O_bonds": 0}, "structure_from_the_learned_potentials": {"cell_angstrom": [10.5, 10.5, 30.0], "elements": "O O O O O Si O Si O O O O Si O Si O Si O Si O O O O Si O Si Si Si O Si O O O Si O Si Si O Si Si O O Si O O Si O Si O O O O O O O Si Si O O O O Si O O O O O O Si O O Si O O O O Hf O Hf Hf Hf Hf O O O O O O O Hf O O O O O O Hf O Hf Hf O O O O O O Hf O O O O Hf O Hf O O O Hf O Hf O O O O Hf O O O O O Hf Hf Hf O O Hf Hf O O Hf O Hf Hf Hf Ac Sr O O Sr O Ac Ac O O O O Ac O O Ac Ac O O", "tags": "1110100010101001100111111110100100011111110100100011001110100000010000101121112222212122212111212212111121221121212122222211221222121111121121121111111111111111111", "positions_angstrom": [[5.206, 3.604, 12.026], [2.579, 7.702, 10.098], [8.338, 6.98, 12.871], [7.817, 4.798, 8.153], [3.283, 1.995, 12.922], [1.522, 1.25, 6.402], [5.402, 3.393, 7.896], [4.64, 0.647, 6.533], [4.733, 8.342, 16.764], [2.52, 8.545, 5.582], [4.32, 4.76, 9.912], [1.077, 5.396, 6.883], [4.354, 0.443, 9.552], [9.558, 6.74, 8.114], [8.636, 4.002, 6.996], [9.538, 1.498, 9.99], [2.329, 6.68, 11.342], [3.071, 0.876, 6.288], [10.462, 2.067, 8.755], [3.678, 5.988, 12.029], [1.655, 7.512, 12.562], [7.907, 6.932, 10.058], [5.681, 0.864, 12.392], [5.846, 4.21, 15.535], [10.449, 3.308, 11.871], [8.556, 8.052, 14.234], [5.62, 9.756, 11.93], [1.106, 8.886, 6.299], [7.261, 3.469, 15.841], [4.436, 5.568, 5.901], [0.708, 10.421, 5.839], [0.909, 3.172, 9.571], [4.964, 9.688, 5.899], [10.241, 6.297, 6.694], [1.336, 2.779, 5.796], [4.161, 1.892, 16.378], [4.888, 5.067, 11.392], [0.414, 0.639, 12.1], [4.602, 2.079, 12.006], [9.871, 1.724, 11.628], [7.161, 8.113, 15.041], [9.469, 4.949, 10.16], [2.011, 4.146, 6.429], [6.905, 8.746, 11.815], [1.316, 8.785, 7.926], [4.153, 4.334, 8.38], [9.147, 9.498, 13.842], [5.995, 3.208, 6.371], [0.04, 7.7, 5.916], [4.352, 5.691, 7.521], [9.772, 7.376, 15.143], [7.197, 0.894, 18.936], [7.597, 3.036, 6.266], [9.241, 5.176, 6.027], [2.879, 10.246, 9.468], [0.365, 4.26, 10.596], [7.342, 7.205, 11.557], [9.753, 3.099, 7.738], [6.16, 6.059, 11.616], [5.626, 4.54, 5.507], [3.855, 8.33, 7.821], [4.02, 8.399, 6.191], [4.667, 7.1, 5.455], [5.421, 1.825, 5.767], [1.115, 1.322, 7.947], [5.214, 9.849, 10.363], [2.792, 3.655, 7.782], [5.012, 0.698, 8.117], [2.661, 8.774, 8.843], [3.067, 4.83, 5.387], [1.434, 5.411, 10.903], [8.626, 5.834, 9.082], [1.012, 10.32, 18.516], [2.686, 2.208, 17.011], [2.215, 2.022, 24.612], [3.73, 5.886, 19.006], [3.987, 9.463, 20.542], [2.114, 5.309, 20.934], [7.465, 8.42, 24.185], [2.213, 5.833, 23.09], [0.464, 8.421, 24.188], [0.465, 3.169, 24.187], [7.465, 6.947, 22.797], [9.259, 10.376, 20.786], [0.464, 9.671, 22.603], [5.879, 3.318, 20.31], [0.465, 1.698, 22.797], [5.716, 7.275, 24.611], [0.465, 4.421, 22.605], [1.774, 6.714, 19.204], [9.212, 9.714, 24.558], [4.55, 3.122, 15.334], [0.067, 7.897, 19.583], [0.472, 5.281, 18.805], [9.214, 2.022, 24.611], [8.913, 3.146, 20.219], [3.965, 8.42, 24.188], [7.464, 1.697, 22.797], [3.051, 9.268, 16.814], [5.714, 5.833, 23.089], [7.7, 8.748, 18.515], [1.918, 7.799, 17.509], [3.876, 0.011, 18.722], [3.523, 2.742, 19.71], [2.214, 7.273, 24.613], [2.22, 0.431, 20.872], [5.714, 0.584, 23.087], [9.214, 7.273, 24.613], [5.653, 8.503, 20.182], [5.735, 5.722, 20.931], [3.962, 4.419, 22.606], [0.597, 9.541, 20.445], [7.464, 9.67, 22.601], [1.169, 6.825, 14.429], [3.962, 9.67, 22.604], [9.923, 2.863, 15.194], [2.212, 9.715, 24.561], [2.214, 0.584, 23.088], [0.465, 6.948, 22.798], [9.214, 0.585, 23.086], [5.714, 2.024, 24.612], [5.714, 4.465, 24.563], [7.554, 4.916, 18.547], [9.225, 5.615, 21.006], [7.464, 3.169, 24.188], [3.965, 1.697, 22.798], [0.318, 5.145, 13.876], [3.964, 6.946, 22.801], [7.462, 4.42, 22.604], [2.211, 4.464, 24.564], [7.547, 4.554, 20.48], [9.215, 5.834, 23.088], [7.389, 9.801, 20.175], [6.136, 4.973, 14.119], [5.604, 0.423, 20.951], [2.097, 1.487, 18.922], [5.354, 1.7, 19.392], [9.214, 4.463, 24.561], [5.41, 1.941, 17.391], [0.166, 4.239, 20.44], [5.715, 9.715, 24.56], [4.057, 4.578, 20.474], [9.678, 0.854, 14.547], [3.964, 3.169, 24.189], [4.811, 7.053, 14.582], [6.582, 10.15, 16.614], [1.112, 0.777, 14.793], [4.568, 9.038, 12.899], [9.896, 8.707, 17.392], [4.216, 1.787, 10.432], [8.56, 4.232, 13.767], [5.998, 6.775, 18.399], [2.424, 8.583, 15.013], [2.665, 5.709, 14.968], [5.359, 5.424, 16.47], [4.061, 0.402, 15.743], [8.808, 2.713, 17.715], [8.718, 1.806, 12.791], [2.434, 8.259, 20.469], [2.318, 10.16, 13.087], [1.841, 3.353, 14.621], [0.606, 2.657, 19.151], [8.871, 0.515, 16.318]]}, "structure_after_r2SCAN": {"cell_angstrom": [10.5, 10.5, 30.0], "elements": "O O O O O Si O Si O O O O Si O Si O Si O Si O O O O Si O Si Si Si O Si O O O Si O Si Si O Si Si O O Si O O Si O Si O O O O O O O Si Si O O O O Si O O O O O O Si O O Si O O O O Hf O Hf Hf Hf Hf O O O O O O O Hf O O O O O O Hf O Hf Hf O O O O O O Hf O O O O Hf O Hf O O O Hf O Hf O O O O Hf O O O O O Hf Hf Hf O O Hf Hf O O Hf O Hf Hf Hf Ac Sr O O Sr O Ac Ac O O O O Ac O O Ac Ac O O", "tags": "1110100010101001100111111110100100011111110100100011001110100000010000101121112222212122212111212212111121221121212122222211221222121111121121121111111111111111111", "positions_angstrom": [[5.162, 3.517, 11.97], [2.563, 7.668, 10.063], [8.245, 6.869, 12.806], [7.817, 4.798, 8.153], [3.141, 1.96, 12.817], [1.522, 1.25, 6.402], [5.402, 3.393, 7.896], [4.64, 0.647, 6.533], [4.513, 8.202, 16.73], [2.52, 8.545, 5.582], [4.275, 4.73, 9.906], [1.077, 5.396, 6.883], [4.343, 0.426, 9.538], [9.558, 6.74, 8.114], [8.636, 4.002, 6.996], [9.532, 1.439, 9.935], [2.29, 6.644, 11.312], [3.071, 0.876, 6.288], [10.462, 2.067, 8.755], [3.638, 5.95, 12.002], [1.551, 7.433, 12.505], [7.87, 6.923, 10.016], [5.534, 0.77, 12.378], [5.64, 4.05, 15.38], [10.375, 3.237, 11.835], [8.419, 7.94, 14.151], [5.544, 9.671, 11.87], [1.106, 8.886, 6.299], [7.053, 3.303, 15.647], [4.436, 5.568, 5.901], [0.708, 10.421, 5.839], [0.901, 3.157, 9.565], [4.964, 9.688, 5.899], [10.241, 6.297, 6.694], [1.336, 2.779, 5.796], [3.997, 1.691, 16.196], [4.842, 5.003, 11.398], [0.302, 0.615, 12.166], [4.499, 2.019, 11.975], [9.774, 1.661, 11.587], [7.027, 7.967, 14.968], [9.455, 4.933, 10.147], [2.011, 4.146, 6.429], [6.85, 8.692, 11.764], [1.316, 8.785, 7.926], [4.153, 4.334, 8.38], [8.949, 9.374, 13.676], [5.995, 3.208, 6.371], [0.04, 7.7, 5.916], [4.352, 5.691, 7.521], [9.638, 7.303, 15.07], [6.971, 0.681, 18.804], [7.597, 3.036, 6.266], [9.241, 5.176, 6.027], [2.863, 10.245, 9.448], [0.336, 4.221, 10.608], [7.273, 7.155, 11.509], [9.753, 3.099, 7.738], [6.126, 5.982, 11.524], [5.626, 4.54, 5.507], [3.855, 8.33, 7.821], [4.02, 8.399, 6.191], [4.667, 7.1, 5.455], [5.421, 1.825, 5.767], [1.115, 1.322, 7.947], [5.222, 9.815, 10.284], [2.792, 3.655, 7.782], [5.012, 0.698, 8.117], [2.661, 8.774, 8.843], [3.067, 4.83, 5.387], [1.427, 5.361, 10.85], [8.626, 5.834, 9.082], [0.807, 10.112, 18.36], [2.534, 2.0, 16.864], [1.975, 1.779, 24.44], [3.496, 5.662, 18.839], [3.755, 9.253, 20.376], [1.874, 5.104, 20.769], [7.224, 8.177, 24.013], [1.973, 5.59, 22.918], [0.224, 8.178, 24.016], [0.225, 2.926, 24.015], [7.225, 6.704, 22.625], [9.033, 10.149, 20.643], [0.224, 9.428, 22.431], [5.637, 3.082, 20.166], [0.225, 1.455, 22.625], [5.475, 7.032, 24.439], [0.225, 4.178, 22.433], [1.558, 6.508, 18.997], [8.972, 9.471, 24.386], [4.375, 2.932, 15.172], [-0.154, 7.688, 19.412], [0.259, 5.07, 18.608], [8.973, 1.779, 24.439], [8.711, 2.905, 20.076], [3.725, 8.177, 24.016], [7.223, 1.454, 22.625], [2.824, 9.117, 16.716], [5.474, 5.59, 22.917], [7.494, 8.559, 18.385], [1.665, 7.604, 17.315], [3.647, -0.174, 18.566], [3.298, 2.527, 19.557], [1.974, 7.03, 24.441], [1.995, 0.215, 20.712], [5.473, 0.341, 22.915], [8.974, 7.03, 24.441], [5.428, 8.306, 20.062], [5.509, 5.489, 20.758], [3.722, 4.176, 22.434], [0.375, 9.324, 20.271], [7.224, 9.428, 22.429], [1.026, 6.718, 14.368], [3.722, 9.427, 22.432], [9.748, 2.686, 15.067], [1.972, 9.472, 24.389], [1.973, 0.342, 22.916], [0.224, 6.705, 22.626], [8.974, 0.342, 22.914], [5.474, 1.781, 24.44], [5.473, 4.222, 24.391], [7.349, 4.651, 18.396], [8.987, 5.384, 20.839], [7.224, 2.926, 24.016], [3.724, 1.454, 22.626], [0.126, 5.073, 13.793], [3.724, 6.703, 22.629], [7.222, 4.177, 22.432], [1.971, 4.221, 24.392], [7.327, 4.273, 20.317], [8.974, 5.591, 22.916], [7.161, 9.6, 20.028], [5.907, 4.871, 13.993], [5.352, 0.221, 20.794], [1.882, 1.294, 18.755], [5.127, 1.484, 19.222], [8.974, 4.22, 24.389], [5.24, 1.71, 17.219], [-0.052, 4.045, 20.255], [5.474, 9.472, 24.388], [3.826, 4.362, 20.299], [9.528, 0.695, 14.428], [3.724, 2.926, 24.017], [4.639, 6.937, 14.516], [6.383, 9.953, 16.488], [0.907, 0.468, 14.869], [4.469, 8.885, 12.745], [9.66, 8.584, 17.236], [4.192, 1.777, 10.378], [8.368, 4.108, 13.626], [5.818, 6.575, 18.273], [2.348, 8.397, 14.901], [2.493, 5.561, 14.871], [5.154, 5.215, 16.368], [3.874, 0.208, 15.541], [8.561, 2.516, 17.524], [8.537, 1.722, 12.636], [2.212, 8.04, 20.288], [2.261, 10.077, 13.117], [1.643, 3.268, 14.558], [0.408, 2.464, 18.995], [8.636, 0.318, 16.152]]}, "run_times": ["melt and quench of 2 cells with the learned potential PET-MAD, 64 runs (163 atoms): 2,123 to 6,211 s each on 4 vCPUs (AMD EPYC, Intel Xeon).", "r²SCAN relaxation, 128 runs (163 atoms): 343 to 2,501 s each on 16 vCPUs (AMD EPYC, Intel Xeon).", "HSE06 single point, 4 runs (163 atoms): 776 to 2,224 s each on 16 vCPUs (AMD EPYC, Intel Xeon)."]}